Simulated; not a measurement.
{"formula": "K2CrWN4", "space_group": "P1", "property": "effective masses", "method": {"name": "r²SCAN without spin–orbit coupling or phonons, as the bare bands' conductivity masses, averaged over each edge's carriers at 300 K", "program": "The DFT code and BoltzTraP2 26.3.1", "known_error": "We have no test on magnets, whose masses depend strongly on the functional."}, "notes": ["A carrier's mass is the harmonic mean over directions.", "The distance to the next band is the least at one k-point, among the states within 0.1 eV of the edge.", "Spin–orbit coupling on its heavy atoms can change the masses markedly.", "The moments are held in their order, which a real crystal may have lost at 300 K. Another order, even of nearly the same energy, can halve or double a heavy mass.", "The remaining notes are on the crystal's structure and ground state.", "r²SCAN can choose the wrong magnetic order, or give one to a crystal that really has none."], "caution": "Some of these results are doubtful; see the notes after them.", "values": {"electron_mass_mₑ": 0.99, "electron_masses_by_direction_mₑ": {"at 17° from b": 0.68, "at 3° from a": 0.95, "at 17° from the normal to the ab plane": 1.9}, "electron_density_of_states_mass_mₑ": 1.2, "effective_density_of_conduction_states_at_300_K_per_cm3": 3.4e+19, "distance_to_the_next_conduction_band_of_its_spin_eV": 0.02, "hole_mass_mₑ": 1.2, "hole_masses_by_direction_mₑ": {"at 13° from b": 0.64, "at 22° from [101]": 2.0, "at 7° from [10−1]": 2.1}, "hole_density_of_states_mass_mₑ": 2.1, "effective_density_of_valence_states_at_300_K_per_cm3": 7.6e+19, "distance_to_the_next_valence_band_of_its_spin_eV": 0.36}, "structure": {"cell": {"a": 5.712, "b": 5.716, "c": 5.74, "alpha": 119.31, "beta": 119.82, "gamma": 90.05}, "sites": [["K", "1a", 0, 0, 0], ["K", "1a", 0.2501, 0.757, 0.4997], ["Cr", "1a", 0.5013, 0.5023, 0.9996], ["W", "1a", 0.7518, 0.2548, 0.5005], ["N", "1a", 0.1316, 0.4621, 0.7332], ["N", "1a", 0.5231, 0.378, 0.245], ["N", "1a", 0.6458, 0.2988, 0.7742], ["N", "1a", 0.7079, 0.8739, 0.2484]], "relaxed_in": "r²SCAN", "starting_structure": "a calculated one from the Open Quantum Materials Database"}, "ground_state": {"method": "r²SCAN", "program": "dft", "energy_above_hull_meV_per_atom": 36, "magnetic_order": "antiferromagnetic"}, "notes_on_the_results": {"notes": ["The gap of these bands, 0.47 eV, is well under HSE06's, 1.59, but HSE06 can overstate the gaps of such compounds, so either may be the nearer.", "The real crystal may be a metal, without these band edges.", "The magnetic cell is twice as large as the crystal's primitive cell. That folds the bands, so the next band can be the same one, brought from another wavevector.", "The remaining notes are on the crystal's structure and ground state.", "The crystal's relaxation began in space group I-4 with 8 atoms in the primitive cell, and didn't keep that symmetry.", "Without a U, the gap in r²SCAN of a compound with moments on an open d shell can be several times too narrow."]}, "run_times": {"this_property": ["r²SCAN single point with band energies, 5 runs (16 atoms, 432 k-points, spin-polarised): from 86 s (bands at 114 k-points) to 2.9 min (bands at 320 k-points) on 16 vCPUs (Intel Xeon), summing to 10 min.", "BoltzTraP2, band interpolation and Boltzmann transport (16 atoms, 12 bands, 643 irreducible k-points): 11 s on 4 vCPUs (AMD EPYC).", "Together these used 2.7 vCPU-hours."]}}